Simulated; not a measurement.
{"formula": "La2Ga3Al5", "space_group": "P-4m2", "property": "relaxed structure and formation energy", "method": {"name": "r²SCAN", "program": "dft", "known_error": "On alloys and other crystals with few anions or none in our tests, it missed measured formation enthalpies by 0.05 eV per atom and volumes by 1.5% on average. Its competing phases and elements may have used any of our builds. Put on one zero, their energies agreed within 0.13 meV per atom in nine of ten, but about one magnetic run in fifty ended in another state."}, "notes": ["A learned potential took the relaxation's first steps, and DFT finished it. No distortion of lower symmetry was looked for, except any that an order of spins or orbitals brings, so the crystal may be unstable against one.", "The hull is built from a list of measured and predicted phases of these elements, in the same method. Most of those were relaxed by a learned potential and then loosely by DFT, which in a few left the potential's cell as it was.", "The states at the Fermi level are averaged over about 0.1 eV.", "A label such as Ga1 counts that element's sites, in the structure's order.", "The formation energy is relative to double hcp La, α-Ga and fcc Al."], "values": {"formation_energy_eV_per_atom": -0.466, "energy_above_hull_meV_per_atom": 44, "cohesive_energy_eV_per_atom": 3.9, "band_gap_eV": 0.0, "states_at_fermi_level_per_eV_per_atom": 0.48, "unenhanced_sommerfeld_coefficient_mJ_per_K2_per_mol_of_atoms": 1.13, "density_g_per_cm3": 4.98, "volume_Å3_per_atom": 20.73, "magnetic_order": "none", "dimensions_of_bonding": 3, "is_polar": false, "nearest_neighbours_Å": {"Ga–Al": 2.53, "Ga–Ga": 2.61, "Al–Al": 2.64, "La–Al": 3.31}, "neighbours": {"La": "10 Al (4 at 3.31, 4 at 3.49 and 2 at 3.51 Å) and 6 Ga (4 at 3.34 and 2 at 3.51 Å)", "Ga1": "4 Ga at 2.61 Å, 4 Al at 3.07 Å and 4 La at 3.51 Å [distorted cuboctahedron]", "Ga2": "3 Al (1 at 2.53 and 2 at 2.61 Å), 2 Ga at 2.61 Å and 4 La at 3.34 Å", "Al1": "8 Ga (4 at 2.61 and 4 at 3.07 Å) and 4 La at 3.51 Å [distorted cuboctahedron]", "Al2 and Al3": "8 Al (4 at 2.64 and 4 at 3.07 Å) and 4 La at 3.49 Å [distorted cuboctahedron]", "Al4": "1 Ga at 2.53 Å, 4 Al at 2.64 Å and 4 La at 3.31 Å"}, "lowest_mixture_of_other_formulas": [{"formula": "LaGaAl3", "space_group": "I4mm", "share_of_atoms": 0.5, "formation_energy_eV_per_atom": -0.469, "structure_is_from": "Alexandria"}, {"formula": "LaGa2Al2", "space_group": "I4/mmm", "share_of_atoms": 0.5, "formation_energy_eV_per_atom": -0.551, "structure_is_from": "the Materials Project"}], "energy_above_that_mixture_meV_per_atom": 44}, "structure": {"cell": {"a": 4.347, "c": 10.969}, "sites": [["La", "2g", 0, 0.5, 0.2515], ["Ga", "1a", 0, 0, 0], ["Ga", "2g", 0, 0.5, 0.8675], ["Al", "1b", 0.5, 0.5, 0], ["Al", "1c", 0.5, 0.5, 0.5], ["Al", "1d", 0, 0, 0.5], ["Al", "2g", 0, 0.5, 0.6373]], "relaxed_in": "r²SCAN", "before_relaxation": {"source": "a calculated one from the Alexandria database", "space_group": "P-4m2", "cell": {"a": 4.333, "c": 11.164}, "sites": [["La", "2g", 0, 0.5, 0.2524], ["Ga", "1a", 0, 0, 0], ["Ga", "2g", 0, 0.5, 0.865], ["Al", "1b", 0.5, 0.5, 0], ["Al", "1c", 0.5, 0.5, 0.5], ["Al", "1d", 0, 0, 0.5], ["Al", "2g", 0, 0.5, 0.6379]]}}, "notes_on_the_results": {"notes": ["Another structure of this formula, one from Alexandria in space group Ibam, lies 19 meV per atom below the crystal. That structure has a formation energy of −0.485 eV per atom and 20.7 Å³ per atom, and is listed with 20 atoms in its primitive cell. On its own mesh of k-points, that structure's gap is zero in r²SCAN.", "No lower state came from starting with parallel or opposed spins."]}, "run_times": {"relaxation_and_ground_state": ["The learned potential PET-MAD, first guess at the structure, which DFT may not use (10 atoms): 15 s on 4 vCPUs (AMD EPYC).", "r²SCAN single point, 8 runs: from 12 s (10 atoms, 144 k-points, light settings) to 50 s (20 atoms, 72 k-points, spin-polarised, light settings) on 4 vCPUs (Intel Xeon), summing to 4.2 min.", "r²SCAN single point, 2 runs (20 atoms, 72 k-points, spin-polarised, light settings): 19 to 41 s each on 16 vCPUs (Intel Xeon).", "r²SCAN relaxation (10 atoms, 196 k-points, 5 steps): 12 s on 16 vCPUs (Intel Xeon).", "r²SCAN single point with band energies (10 atoms, 256 k-points, bands at 121 k-points): 15 s on 16 vCPUs (Intel Xeon).", "Together these used 41 vCPU-minutes."]}}